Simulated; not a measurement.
{"material": "amorphous SiO₂/largely crystalline HfO₂ with an oxide layer of 75% Ga and 25% Eu", "family": "dipole layers between amorphous silica and largely crystalline hafnia", "design": {"dopant": "Eu", "codopant": "Ga", "share": 75}, "added_cations_1e14_per_cm2": {"Eu": 1.81, "Ga": 5.44}, "method": "Learned potentials made this structure. NEP89 quenched the two films, and PET-MAD relaxed them, and then, with every mass set to 25 u, melted the middle of the stack at 5000 K, held it at 3200 K for 4.5 ps, cooled it to 1400 K in 9 ps and then to 100 K, and relaxed it. r²SCAN in VASP at 420 eV (PAW, Γ point, dipole correction) then relaxed it for up to 12 steps, towards 0.12 eV/Å. Atoms tagged 0 stayed where the potentials put them, and those tagged 2 moved as one body. A threshold shift is the vacuum step of a blank, which is the same stack with a layer of HfO₂, less this stack's. The learned potential is poor for open 4f shells, so it melted Y in place of Eu, and only the DFT relaxation tells the two apart. There Eu is trivalent, with its 4f electrons held in the core, so their levels are left out of the gap. Our DFT code has no PAW file of Eu, Gd or Yb with 4f in the core, so VASP calculated these cells. The undoped ones are our DFT code's.", "check_against_measurements": "This method missed its check: for six elements, differences between mean shifts were 0.32 V off, where 0.25 was allowed and predicting no change gives 0.44. That supports a large change's direction, and not its size. The other quantities are unchecked. No measured shift was compared for Eu. No measured shift was compared for Ga.", "limits": "There is no silicon channel, gate metal or fixed charge, and the layer was put at the interface by hand. The potentials have no explicit long-range electrostatics. PET-MAD's energies favour large dipoles more than r²SCAN's do, so it probably exaggerates differences between layers. The slab's free faces can set its gap. The melt's height is fixed by an assumed volume for each oxide, which the added thickness mostly repeats.", "note": "This is one small glass. Its step scatters from glass to glass by 0.6 to 1.2 V, depending on the layer, so only the mean of many is a prediction. A state's shares are of its weight inside VASP's PAW spheres, and another division would give other shares.", "zero_of_the_shifts": "The blank only adds HfO₂ to HfO₂, which should shift nothing, yet its vacuum step lies 0.26 ± 0.05 V from that of the stack with no layer, for an unknown cause. So the zero of these shifts is unsure by about that much, and those from the blank were mostly more negative than the measured ones. This layer's mean shift is negative from the blank and positive from the stack with no layer, so the calculation doesn't show which way it moves a threshold.", "threshold_shift_of_all_cells_V": {"mean": -0.096, "standard_error": 0.076, "cells": 128, "mean_from_the_stack_with_no_layer": 0.169}, "r2SCAN": {"vacuum_step_hafnia_less_silica_eV": -1.414, "slab_gap_eV": 4.078, "highest_filled_state_shares": {"O": 0.96, "Si": 0.0, "Hf": 0.0, "Ga": 0.01, "Eu": 0.03}, "lowest_empty_state_shares": {"O": 0.38, "Si": 0.02, "Hf": 0.3, "Ga": 0.27, "Eu": 0.04}, "threshold_shift_V": 0.025, "largest_force_left_eV_per_angstrom": 0.334, "dopants": {"Eu": {"effective_coordination_number": 4.81, "oxygen_bond_angstrom": 2.295, "share_of_its_oxygens_on_Si": 0.5, "share_of_its_oxygens_on_Hf": 0.3}, "Ga": {"effective_coordination_number": 3.82, "oxygen_bond_angstrom": 1.854, "share_of_its_oxygens_on_Si": 0.4, "share_of_its_oxygens_on_Hf": 0.6}}, "Si_O_Si_bridges": 40, "oxygens_on_one_Si": 16, "O_O_bonds": 0}, "structure_from_the_learned_potentials": {"cell_angstrom": [10.5, 10.5, 29.0], "elements": "O O O Si O O Si Si O O O O O O Si O O Si Si O O O Si O O Si Si Si Si O O O Si Si O O O O O O O O O Si O Si O O O O O O Si Si Si O Si O Si O Si O O Si O Si Si O O O O O O O Hf O O O Hf O O O Hf O O O O Hf Hf Hf O Hf Hf Hf O Hf Hf O Hf O Hf Hf O O O Hf Hf O O O O O Hf O O O Hf O O O Hf Hf O Hf O Hf Hf O O O O O O O O O Hf O O O O O O O Ga Ga O Eu O O Ga O O O Ga Ga O O O Ga O Eu O O", "tags": "00101011101100111000011000001111010101111000110011001100011111110000110021212221121112122211212111211121221221111212221222212111111222112222121211111111111111111111", "positions_angstrom": [[1.993, 1.491, 8.994], [4.124, 2.274, 7.598], [5.367, 0.86, 15.296], [9.264, 4.665, 6.073], [9.103, 9.14, 10.308], [5.684, 2.677, 5.566], [4.514, 9.844, 9.654], [1.94, 3.008, 12.904], [8.023, 0.879, 10.474], [8.797, 4.752, 7.628], [5.242, 7.327, 12.312], [0.924, 5.794, 9.965], [2.145, 7.383, 8.058], [10.11, 0.345, 8.75], [5.254, 4.292, 9.931], [9.934, 8.571, 12.701], [3.88, 3.426, 9.706], [0.971, 0.713, 7.987], [4.201, 2.12, 5.992], [4.209, 0.537, 5.63], [8.827, 8.846, 6.083], [2.722, 3.706, 14.199], [8.671, 10.405, 9.359], [0.707, 1.694, 6.704], [6.186, 9.282, 6.062], [2.077, 8.446, 6.825], [9.853, 7.606, 6.393], [4.667, 9.713, 6.45], [2.526, 0.104, 11.854], [2.851, 6.727, 11.487], [7.832, 5.853, 11.574], [6.378, 4.498, 8.782], [0.854, 7.152, 9.022], [7.668, 4.265, 11.469], [7.365, 2.613, 7.697], [6.086, 3.837, 11.251], [4.688, 10.034, 8.039], [4.532, 8.262, 9.944], [0.442, 2.874, 13.466], [0.924, 8.239, 10.224], [2.623, 1.628, 12.41], [10.065, 7.369, 8.019], [2.804, 2.816, 5.419], [7.881, 3.848, 8.615], [3.172, 10.365, 10.394], [6.824, 0.33, 11.514], [1.689, 9.894, 7.43], [1.978, 3.761, 7.696], [0.89, 5.918, 12.885], [4.749, 5.784, 10.108], [3.549, 8.567, 6.15], [7.71, 10.076, 8.086], [0.491, 7.859, 18.971], [1.636, 5.626, 11.458], [2.926, 2.761, 8.565], [8.186, 3.61, 5.4], [1.425, 3.113, 6.31], [5.68, 0.139, 10.378], [9.972, 9.836, 13.802], [7.086, 9.44, 12.257], [4.35, 7.038, 10.956], [6.398, 1.47, 12.556], [3.244, 9.639, 12.926], [10.466, 9.084, 11.183], [9.304, 6.249, 5.657], [7.235, 2.443, 6.075], [7.643, 9.903, 6.476], [7.726, 0.898, 5.784], [8.476, 3.698, 10.114], [2.043, 4.055, 11.641], [0.268, 4.088, 5.74], [0.856, 7.983, 5.841], [8.277, 4.833, 23.547], [1.785, 0.387, 18.25], [1.732, 3.08, 23.171], [6.787, 7.895, 19.258], [8.274, 1.334, 23.543], [0.261, 10.082, 21.786], [9.647, 8.331, 22.072], [3.843, 1.373, 19.962], [5.018, 10.123, 18.433], [0.259, 3.083, 21.784], [6.821, 10.131, 19.212], [0.887, 6.323, 18.648], [1.228, 3.19, 18.556], [2.984, 10.088, 21.588], [3.153, 9.652, 16.324], [1.733, 10.082, 23.174], [1.733, 6.58, 23.167], [6.984, 6.581, 23.175], [8.088, 2.012, 15.11], [3.182, 9.955, 19.483], [4.399, 8.333, 22.07], [10.463, 4.714, 17.995], [3.027, 8.333, 23.54], [8.203, 6.497, 19.507], [5.092, 6.59, 19.238], [4.322, 8.276, 20.054], [6.98, 3.081, 23.172], [6.036, 5.589, 16.912], [7.941, 3.167, 19.521], [1.217, 9.769, 16.368], [0.584, 1.332, 23.6], [4.25, 7.48, 17.673], [3.027, 4.831, 23.538], [9.647, 1.332, 22.072], [9.586, 7.251, 15.994], [5.836, 8.335, 23.6], [5.509, 3.08, 21.782], [10.497, 8.547, 17.538], [9.456, 4.772, 19.882], [4.122, 4.833, 19.756], [5.097, 9.857, 16.38], [2.986, 6.583, 21.584], [0.855, 10.284, 14.494], [5.512, 6.583, 21.785], [4.394, 1.331, 22.072], [0.586, 4.834, 23.597], [8.849, 6.261, 17.606], [8.235, 10.082, 21.589], [6.982, 10.082, 23.172], [9.645, 4.832, 22.072], [8.277, 8.332, 23.545], [4.593, 6.56, 16.036], [0.586, 8.329, 23.598], [3.248, 3.1, 19.15], [1.684, 5.824, 14.706], [5.397, 8.315, 15.055], [5.676, 3.609, 14.976], [7.319, 10.162, 17.264], [6.818, 5.034, 19.542], [8.234, 6.582, 21.589], [0.262, 6.581, 21.778], [5.835, 4.831, 23.597], [8.164, 3.612, 12.889], [8.167, 6.478, 14.83], [4.398, 4.831, 22.068], [5.833, 1.331, 23.598], [2.98, 3.077, 21.585], [3.026, 1.333, 23.548], [6.801, 1.552, 19.477], [8.231, 3.085, 21.588], [10.203, 0.804, 16.864], [5.513, 10.083, 21.779], [9.26, 2.294, 13.448], [8.549, 0.476, 16.137], [9.065, 9.302, 15.137], [7.589, 4.525, 15.896], [1.708, 8.63, 19.59], [8.722, 3.524, 17.664], [6.298, 1.998, 14.235], [0.942, 7.651, 15.343], [9.528, 1.639, 19.793], [3.367, 6.87, 14.341], [4.204, 8.285, 13.524], [0.305, 1.469, 18.516], [9.632, 8.026, 19.885], [3.131, 5.186, 16.199], [9.183, 0.54, 13.126], [3.926, 3.527, 15.691], [3.876, 2.784, 17.35], [7.546, 7.488, 12.83], [0.06, 5.27, 15.986], [0.907, 10.326, 11.644]]}, "structure_after_r2SCAN": {"cell_angstrom": [10.5, 10.5, 29.0], "elements": "O O O Si O O Si Si O O O O O O Si O O Si Si O O O Si O O Si Si Si Si O O O Si Si O O O O O O O O O Si O Si O O O O O O Si Si Si O Si O Si O Si O O Si O Si Si O O O O O O O Hf O O O Hf O O O Hf O O O O Hf Hf Hf O Hf Hf Hf O Hf Hf O Hf O Hf Hf O O O Hf Hf O O O O O Hf O O O Hf O O O Hf Hf O Hf O Hf Hf O O O O O O O O O Hf O O O O O O O Ga Ga O Eu O O Ga O O O Ga Ga O O O Ga O Eu O O", "tags": "00101011101100111000011000001111010101111000110011001100011111110000110021212221121112122211212111211121221221111212221222212111111222112222121211111111111111111111", "positions_angstrom": [[1.993, 1.491, 8.994], [4.124, 2.274, 7.598], [5.149, 0.749, 15.158], [9.264, 4.665, 6.073], [9.041, 9.168, 10.345], [5.684, 2.677, 5.566], [4.477, 9.97, 9.639], [1.726, 3.07, 12.791], [7.962, 0.922, 10.364], [8.797, 4.752, 7.628], [5.237, 7.244, 12.221], [0.865, 5.792, 9.907], [2.145, 7.383, 8.058], [10.11, 0.345, 8.75], [5.208, 4.398, 9.838], [9.946, 8.649, 12.67], [3.86, 3.49, 9.681], [0.971, 0.713, 7.987], [4.201, 2.12, 5.992], [4.209, 0.537, 5.63], [8.827, 8.846, 6.083], [2.371, 3.799, 14.137], [8.665, 10.416, 9.334], [0.707, 1.694, 6.704], [6.186, 9.282, 6.062], [2.077, 8.446, 6.825], [9.853, 7.606, 6.393], [4.667, 9.713, 6.45], [2.456, 0.197, 11.799], [2.851, 6.748, 11.305], [7.844, 6.018, 11.226], [6.379, 4.503, 8.731], [0.854, 7.152, 9.022], [7.6, 4.453, 11.368], [7.365, 2.613, 7.697], [6.002, 4.079, 11.22], [4.688, 10.034, 8.039], [4.68, 8.423, 10.028], [0.184, 2.858, 13.132], [0.89, 8.266, 10.197], [2.53, 1.723, 12.348], [10.065, 7.369, 8.019], [2.804, 2.816, 5.419], [7.881, 3.848, 8.615], [3.074, 10.336, 10.351], [6.683, 0.531, 11.349], [1.689, 9.894, 7.43], [1.978, 3.761, 7.696], [0.837, 6.039, 12.75], [4.716, 5.914, 9.828], [3.549, 8.567, 6.15], [7.71, 10.076, 8.086], [0.189, 8.152, 18.696], [1.612, 5.672, 11.371], [2.926, 2.761, 8.565], [8.186, 3.61, 5.4], [1.425, 3.113, 6.31], [5.477, 0.565, 10.261], [9.927, 9.982, 13.692], [6.679, 9.625, 12.094], [4.367, 7.075, 10.828], [6.593, 1.733, 12.422], [3.188, 9.758, 12.88], [10.46, 9.128, 11.151], [9.304, 6.249, 5.657], [7.235, 2.443, 6.075], [7.643, 9.903, 6.476], [7.726, 0.898, 5.784], [8.415, 3.672, 10.132], [1.977, 4.105, 11.548], [0.268, 4.088, 5.74], [0.856, 7.983, 5.841], [7.868, 5.121, 23.2], [1.464, 0.859, 18.045], [1.323, 3.368, 22.824], [6.478, 8.213, 19.191], [7.865, 1.622, 23.196], [-0.148, 10.369, 21.439], [9.238, 8.618, 21.726], [3.54, 1.656, 19.659], [4.902, 10.36, 18.366], [-0.15, 3.37, 21.437], [6.686, 10.45, 19.115], [0.581, 6.611, 18.412], [0.886, 3.52, 18.339], [2.575, 10.376, 21.241], [2.961, 9.817, 16.745], [1.324, 10.369, 22.827], [1.324, 6.868, 22.82], [6.575, 6.869, 22.828], [7.834, 2.044, 14.869], [2.928, 10.281, 19.048], [3.99, 8.621, 21.723], [10.141, 5.009, 17.743], [2.618, 8.621, 23.193], [7.881, 6.824, 19.16], [4.786, 6.892, 19.12], [3.876, 8.524, 19.718], [6.571, 3.368, 22.825], [6.041, 5.558, 16.212], [7.542, 3.509, 19.17], [1.018, 10.086, 16.345], [0.175, 1.62, 23.253], [4.514, 7.687, 17.339], [2.618, 5.118, 23.191], [9.238, 1.619, 21.725], [9.447, 7.447, 15.705], [5.427, 8.623, 23.253], [5.1, 3.368, 21.435], [10.22, 8.815, 17.245], [9.062, 5.072, 19.583], [3.787, 5.104, 19.476], [4.958, 9.824, 16.385], [2.577, 6.871, 21.237], [0.771, 10.476, 14.427], [5.103, 6.871, 21.438], [3.985, 1.618, 21.725], [0.177, 5.122, 23.25], [8.613, 6.578, 17.316], [7.826, 10.37, 21.242], [6.573, 10.369, 22.825], [9.236, 5.12, 21.726], [7.868, 8.619, 23.198], [4.572, 6.635, 15.707], [0.177, 8.616, 23.251], [2.894, 3.366, 18.896], [1.592, 6.019, 14.58], [5.272, 8.448, 14.882], [5.38, 3.57, 14.643], [7.126, 10.275, 17.13], [6.458, 5.387, 19.158], [7.825, 6.869, 21.242], [-0.148, 6.869, 21.431], [5.426, 5.119, 23.25], [8.101, 3.926, 12.849], [8.158, 6.682, 14.43], [3.989, 5.119, 21.721], [5.424, 1.619, 23.251], [2.571, 3.365, 21.238], [2.617, 1.621, 23.201], [6.471, 1.88, 19.183], [7.822, 3.373, 21.241], [9.924, 1.031, 16.643], [5.104, 10.37, 21.432], [8.953, 2.323, 13.15], [8.303, 0.555, 15.927], [8.927, 9.458, 14.95], [7.615, 4.543, 15.253], [1.379, 9.023, 19.213], [8.48, 3.758, 17.38], [5.985, 1.934, 14.095], [0.838, 7.795, 15.18], [9.101, 1.878, 19.511], [3.273, 6.977, 14.096], [4.207, 8.381, 13.311], [-0.083, 1.836, 18.264], [9.3, 8.342, 19.571], [3.03, 5.393, 16.032], [9.076, 0.558, 12.898], [3.719, 3.668, 15.481], [3.568, 2.982, 17.15], [7.598, 7.706, 12.486], [-0.135, 5.448, 15.761], [0.846, 10.409, 11.576]]}, "run_times": ["melt and quench of 2 cells with the learned potential PET-MAD, 64 runs (164 atoms): 3,142 to 5,667 s each on 4 vCPUs (AMD EPYC).", "r²SCAN relaxation in VASP, 128 runs (164 atoms): 1,102 to 7,473 s each on 16 vCPUs (AMD EPYC, Intel Xeon).", "HSE06 single point in VASP, 4 runs (164 atoms): 1,458 to 1,995 s each on 16 vCPUs (AMD EPYC, Intel Xeon)."]}